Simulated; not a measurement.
{"formula": "SrY2S4", "space_group": "Fd-3m", "property": "effective masses", "method": {"name": "r²SCAN+rVV10 without spin–orbit coupling or phonons, as the bare bands' conductivity masses, averaged over each edge's carriers at 300 K", "program": "The DFT code and BoltzTraP2 26.3.1", "known_error": "In our tests against HSE06 with spin–orbit coupling, r²SCAN's mean masses were 8% off for the electrons of 12 semiconductors and 13% off for the holes of nine, which were mostly too light."}, "notes": ["The distance to the next band is the least at one k-point, among the states within 0.1 eV of the edge.", "Spin–orbit coupling splits a degenerate valence top, and in our tests on nine cubic crystals made the holes' density-of-states mass 1.8 times lighter.", "The remaining notes are on the crystal's structure and ground state.", "The gap in r²SCAN+rVV10 is typically 20 to 30% too narrow, by our tests."], "caution": "The crystal's structure or ground state is in some doubt; see the notes after the results.", "structure": {"origin_choice": 2, "cell": {"a": 11.644}, "sites": [["Sr", "8a", 0.125, 0.125, 0.125], ["Y", "16d", 0.5, 0.5, 0.5], ["S", "32e", 0.2646, 0.2646, 0.2646]], "relaxed_in": "r²SCAN+rVV10", "starting_structure": "a calculated one from the Open Quantum Materials Database"}, "values": {"electron_mass_mₑ": 0.57, "electron_density_of_states_mass_mₑ": 0.9, "effective_density_of_conduction_states_at_300_K_per_cm3": 2.1e+19, "conduction_bottom_at": "Γ", "distance_to_the_next_conduction_band_eV": 0.0, "hole_mass_mₑ": 1.6, "hole_density_of_states_mass_mₑ": 7.3, "effective_density_of_valence_states_at_300_K_per_cm3": 5e+20, "valence_top_at": "X", "distance_to_the_next_valence_band_eV": 0.0}, "ground_state": {"method": "r²SCAN+rVV10", "program": "dft", "energy_above_hull_meV_per_atom": 107, "magnetic_order": "none"}, "notes_on_the_results": {"notes": ["Two bands meet at the conduction bottom, to within 5 meV.", "Two bands meet at the valence top, to within 5 meV.", "The remaining notes are on the crystal's structure and ground state.", "The crystal lies 107 meV per atom above another structure of this formula, one from the Materials Project in space group Pnma."]}, "run_times": {"this_property": ["r²SCAN+rVV10 single point with band energies, 2 runs (14 atoms, 3×3×3 k-mesh): 4 s (bands at 1 k-point) and 12 s (bands at 10 k-points) on 4 vCPUs (Intel Xeon).", "r²SCAN+rVV10 single point with band energies, 5 runs (14 atoms, 3×3×3 k-mesh): from 7 s (bands at 157 k-points) to 32 s (bands at 320 k-points) on 16 vCPUs, summing to 92 s.", "BoltzTraP2, band interpolation and Boltzmann transport (14 atoms, 8 bands, 408 irreducible k-points): 10 s on 4 vCPUs (AMD EPYC).", "Together these used 26 vCPU-minutes."]}}